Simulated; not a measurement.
{"formula": "KAsSe2", "space_group": "Cc", "property": "the gap in a hybrid that is tuned to an exact condition in this crystal", "method": {"name": "an optimally tuned hybrid, starting from the crystal as relaxed in r²SCAN+rVV10", "program": "Our DFT code; Quantum ESPRESSO 7.5 and the patched development version 8.0dev_s227 for the tuning; Wannier90 4.0.3", "run_in": "an optimally tuned hybrid with spin–orbit coupling", "in_general": "It is a PBE-based variant of Wing et al.'s hybrid (arXiv:2012.03278). Exact exchange has a share 1/ε∞ at long range. At short range it is tuned until removing an electron from a valence Wannier function costs its level's depth. Elements beyond Ni bring spin–orbit coupling. On 16 simple solids' measured cells, ours missed measured gaps by 0.13 eV on average, 0.4 at worst, allowing for omitted zero-point motion. Quantum ESPRESSO gives the energies, Wannier90 the function, pydefect the images' term and our DFT code the bands. Our own scripts find the share and the function's level and spread, and take spin–orbit coupling and off-mesh edges from a simpler hybrid.", "caveats": ["With r²SCAN's permittivity in place of a hybrid's, this version's gaps lay 0.1 eV under the published method's on average in 16 solids, and 0.3 eV under at most.", "It is sometimes given in P1, a subgroup of this structure's Cc."]}, "notes": ["The crystal as relaxed in r²SCAN+rVV10 was calculated, with no atom moved, in a hybrid based on PBE whose share of exact exchange changes smoothly with the distance between electrons, from one value to another, and is half-way at 1.3 Å. That distance, set by a range parameter of 0.2 per bohr, is held fixed. Quantum ESPRESSO and Wannier90 tuned the share, and our DFT code gave the bands.", "The share at short range was tuned on a Wannier function of the topmost isolated valence bands (6 per formula unit), the one whose mean level was highest in a first trial. Its centre is at Se, and its spread is 2.41 Å²."], "structure": {"cell": {"a": 7.72, "b": 10.449, "c": 12.673, "beta": 108.74}, "sites": [["K", "4a", 0, 0.028, 0], ["K", "4a", 0.0606, 0.2808, 0.7653], ["As", "4a", 0.014, 0.4275, 0.4419], ["As", "4a", 0.0683, 0.3412, 0.173], ["Se", "4a", 0.3057, 0.4881, 0.2085], ["Se", "4a", 0.3557, 0.2259, 0.004], ["Se", "4a", 0.3409, 0.0529, 0.7416], ["Se", "4a", 0.3773, 0.1285, 0.4764]], "relaxed_in": "r²SCAN+rVV10", "starting_structure": "a calculated one from the Materials Project"}, "values": {"band_gap_by_the_optimally_tuned_hybrid_in_eV": 2.89, "excess_of_the_least_direct_gap_over_the_band_gap_by_the_optimally_tuned_hybrid_in_eV": 0.13, "tuned_share_of_exact_exchange_at_short_range_in_%": 36.1, "spread_of_the_Wannier_function_that_it's_tuned_on_in_Å²": 2.41}, "notes_on_the_results": {"notes": ["At long range the share is 19.5%, the inverse of the electronic permittivity, which by perturbation theory in r²SCAN is 5.14, the mean of the principal values 4.48, 4.61 and 6.33.", "In exact theory, taking an electron out of the highest filled level costs just that level's depth. A solid's bands are too spread out to show whether a hybrid obeys this, so it is asked of the function. In a cell of 48 atoms, with 0.36 eV added for the hole's periodic images, taking the electron out cost 0.15 eV more than the depth at a share of 28%, and 0.02 eV more than the depth at a share of 35%. A straight line through those gives the tuned share, 36.1%. An error of a tenth in the images' term would move that by 2.0 points.", "Band gap in the tuned hybrid, with spin–orbit coupling: 2.89 eV, indirect, from a point near k = (0, 0.35, 0) to a point near k = (0.05, 1, −0.21). The least direct gap is 3.02 eV, at a point near k = (0.05, 1, −0.21). Without the coupling the band gap is 2.98 eV. The change that the coupling makes was found on a coarser k-mesh. Here k is in the reciprocal axes of the conventional cell."]}, "run_times": {"this_calculation": ["Our DFT code, r²SCAN DFPT permittivity and Born charges with their ground state (16 atoms, 45 k-points, further k-points of its own for the field's response): 32 s on 16 vCPUs (AMD EPYC).", "pydefect, image-charge correction: 2 s on 4 vCPUs (AMD EPYC).", "Our DFT code, PBE-based global hybrid single point with band energies (16 atoms, 30 k-points, bands at 7 k-points): 2.9 min on 32 vCPUs (AMD EPYC).", "Our DFT code, PBE-based global hybrid single point with band energies (16 atoms, 9 k-points, bands at 8 k-points): 3.4 min on 16 vCPUs (Intel Xeon).", "Our DFT code, range-separated hybrid single point (16 atoms, 30 k-points): 91 s on 32 vCPUs (AMD EPYC).", "Our DFT code, range-separated hybrid single point (16 atoms, 9 k-points): 69 s on 16 vCPUs (Intel Xeon).", "Our DFT code, r²SCAN+SOC single point with band energies (16 atoms, 12 k-points, with a search for the band edges over many further k-points): 34 s on 16 vCPUs (AMD EPYC).", "Our DFT code, PBE-based global hybrid+SOC single point with band energies (16 atoms, 9 k-points, bands at 3 k-points): 8.3 min on 32 vCPUs (AMD EPYC)."]}}